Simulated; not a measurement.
{"title": "Diffusion of Zr through RhAl, by Rh vacancies", "series": ["Guests in RhAl, on the Rh site", "Zr in intermetallic compounds, on a host atom's site"], "method": "Plane-wave PAW DFT in our DFT code, in a neutral periodic cell of the ideal crystal, of fixed size, at 0 K, with no zero-point energy or spin–orbit coupling. The learned potential PET-OMat-S 1.0 proposed starting structures, and gives none of the values. r²SCAN relaxed them with quicker settings: a 2×2×2 k-mesh, a smearing of 0.2 eV, coarser grids, larger cores for a host's late metals, and plane waves that fade out around 390 eV. r²SCAN's energies are single points at those structures, on a 8×8×8 mesh (interpolated from a coarser one) with that cutoff at 450 eV and a search for lower electronic and magnetic states, and are extrapolated from a smearing of 0.1 eV to none. PBEsol, RPBE and optB86b-vdW gave single points on the coarse mesh, with spin only where r²SCAN has moments and with those structures stretched to each one's own lattice, and take r²SCAN's correction for the mesh.", "search": "The potential found 8 forms and tried 50 paths between them. r²SCAN then made 11 relaxations, screened the saddles that could matter by single points, and made 5 climbing-image elastic bands, from bent starts. No saddle's vibrations were calculated. The search allows one vacancy, within 5.4 Å of the guest, and at most one host atom on a wrong site, so it leaves out clusters of vacancies. This is diffusion through the perfect lattice, while in a real film grain boundaries are often much faster.", "definitions": "The migration barrier is the highest saddle of the lowest path found on which the guest can travel without end, over the defect's lowest form. The pair has to travel as a whole, so the vacancy must also get round the guest, or leave it and come back. A binding energy is positive where the two attract. The activation energies are the highest saddle over the lone guest on its site, with and without the cost of making the vacancy, and hold at low temperature while few guests are paired. But where a vacancy costs less than the binding energy, most guests on these sites are paired in equilibrium, so the one with equilibrium vacancies counts from the pair, and equals the migration barrier. Clusters aren't allowed for. A guest that prefers another sort of site has to pay that difference too. A removed host atom goes to a reservoir at either of two limits. Each is where the host meets that pure element (face-centred cubic Rh; face-centred cubic Al) or, if that comes first, where the other element's vacancies cost nothing. Each method has its own limits, which are named as in r²SCAN. These are outer bounds, which ignore antisites, the host's other compounds and any that the guest would form. A relaxation volume is by how much the defect would swell a free crystal, and directions are on the conventional cell's three axes.", "known_errors": "Against measurements, the main method's activation energies with equilibrium vacancies, taken at a pure element's chemical potential or midway between the two and not at these records' narrower limits, were 51% off on average (2.25 eV, and at worst 101% too high, for Mo in MoSi₂) for 10 cases in TiC, ZrC, NbC, NiAl, MoSi₂, TiSi₂, CoSi₂ and TiN, and 9 were too high. That misses our mark for the values. The other functionals erred alike. The cell's size and the search's limits explain a part. The rest, which wasn't tested, is probably that real samples are off stoichiometry, and diffuse by clusters of defects or along boundaries. So diffusion in a real film may be many decades faster. The barrier wasn't checked apart from the other terms. In tests, a final mesh 1.6 times as dense moved 9 barriers by 0.01 eV on average (0.4% of their size, and 0.03 eV at most), and 21 vacancies' formation energies by 0.03 eV on average (1.4% of their size, and 0.13 eV at most). Cells of twice the size moved 14 barriers by 0.09 eV on average (3.0% of their size, and 0.39 eV at most), and 12 vacancies' formation energies by 0.07 eV on average (2.3% of their size, and 0.29 eV at most). VASP in our DFT code's place moved 7 barriers by 0.01 eV on average (0.3% of their size, and 0.02 eV at most), and 4 vacancies' formation energies by 0.01 eV on average (0.3% of their size, and 0.02 eV at most). The search can miss a lower path or form. Of 53 routes that a test searched again, twice as hard and with other potentials, 4 ended with a saddle or a resting form over 0.1 eV lower, and 2 with one that much higher, by up to 23% of the barrier. Binding energies are less sure in proportion. The denser mesh moved 7 of them by 0.03 eV on average (9% of their size, and 0.06 eV at most), and the larger cells moved 10 by 0.04 eV (10%, and 0.14 eV at most).", "doubts": ["Some of these results are doubtful; see the notes after them."], "host": {"name": "RhAl", "structure": "CsCl type", "space_group": "Pm-3m (221)", "r²SCAN lattice constants, Å": [2.979, 2.979, 2.979], "r²SCAN bulk modulus, GPa": 213, "supercell": "108 sites, at least 12.64 Å from their images", "formation energy, eV per atom": {"r²SCAN": -1.16, "PBEsol": -1.09, "RPBE": -1.06, "optB86b-vdW": -1.07}, "r²SCAN mean Bader charges, e": {"Rh": -2.15, "Al": 2.15}, "r²SCAN chemical potentials, in eV from the pure elements'": {"Rh-rich (where Al vacancies cost nothing)": {"Rh": -0.2, "Al": -2.13}, "Al-rich (where Rh vacancies cost nothing)": {"Rh": -1.98, "Al": -0.34}}}, "values": {"migration barrier, eV": {"r²SCAN": 3.85, "PBEsol": 3.74, "RPBE": 3.4, "optB86b-vdW": 3.56}, "vacancy's formation energy, eV": {"against pure Rh": {"r²SCAN": 1.98, "PBEsol": 1.94, "RPBE": 1.82, "optB86b-vdW": 1.85}, "Rh-rich (where Al vacancies cost nothing)": {"r²SCAN": 1.78, "PBEsol": 1.94, "RPBE": 1.59, "optB86b-vdW": 1.73}, "Al-rich (where Rh vacancies cost nothing)": {"r²SCAN": 0.0, "PBEsol": 0.0, "RPBE": 0.0, "optB86b-vdW": 0.0}}, "activation energy with equilibrium vacancies, eV": {"Rh-rich (where Al vacancies cost nothing)": {"r²SCAN": 5.3, "PBEsol": 5.38, "RPBE": 4.71, "optB86b-vdW": 5.01}, "Al-rich (where Rh vacancies cost nothing)": {"r²SCAN": 3.85, "PBEsol": 3.74, "RPBE": 3.4, "optB86b-vdW": 3.56}}, "binding energy of the lowest pair, eV": {"r²SCAN": 0.33, "PBEsol": 0.3, "RPBE": 0.28, "optB86b-vdW": 0.28}, "activation energy at a fixed concentration of vacancies, eV": {"r²SCAN": 3.52, "PBEsol": 3.44, "RPBE": 3.12, "optB86b-vdW": 3.27}, "r²SCAN binding energy of a pair 5.16 Å apart, eV": 0.27, "the path's highest hop that moves the guest": {"in which": "the guest moves 3.2 Å", "its top over the lowest pair, eV": {"r²SCAN": 2.0, "PBEsol": 2.06, "RPBE": 1.95, "optB86b-vdW": 2.0}}, "directions": "That barrier is for travel in all three dimensions.", "agreement": "r²SCAN, PBEsol, RPBE and optB86b-vdW put the migration barrier from 3.40 to 3.85 eV, a spread of 12% of r²SCAN's value."}, "rates": {"about": "Each is log₁₀ of a rate in s⁻¹, as ν exp(−E/kT) with that functional's energy. ν is 4.3 THz, the frequency in a sine-shaped well of the limiting hop's r²SCAN height, length and mass. That leaves out the entropy and the number of equivalent hops, which can add two or more decades, and an error of 0.1 eV is 0.75 decades at 400 °C.", "one pair's passages over the highest saddle": {"100 °C": {"r²SCAN": -39.3, "PBEsol": -37.9, "RPBE": -33.3, "optB86b-vdW": -35.4}, "400 °C": {"r²SCAN": -16.2, "PBEsol": -15.4, "RPBE": -12.8, "optB86b-vdW": -14.0}, "800 °C": {"r²SCAN": -5.4, "PBEsol": -4.9, "RPBE": -3.3, "optB86b-vdW": -4.1}}}, "the lowest form, in r²SCAN": {"form": "The guest is on a site of Rh, 0.06 Å from its centre. Empty site: Rh (4.2 Å from the guest).", "guest's nearest atoms' distances, Å": {"Al": [2.73, 2.73, 2.73, 2.73, 2.73, 2.73, 2.76, 2.76], "Rh": [2.92, 2.93, 2.93, 2.94, 3.01, 3.02]}, "guest's Bader charge, e": 1.14, "guest's Bader volume, Å³": 13.8, "guest's moment, μB": 0.0, "relaxation volume, Å³": 7.7, "atoms around the guest (x y z from it, Å)": "Al 1.62 1.47 1.63; Al 1.62 -1.47 1.63; Al 1.53 1.57 -1.63; Al 1.53 -1.57 -1.63; Al -1.63 1.57 1.54; Al -1.63 -1.57 1.54; Al -1.61 1.55 -1.62; Al -1.61 -1.55 -1.62; Rh 2.92 0.00 -0.08; Rh -0.09 0.00 2.93; Rh -0.04 -2.93 -0.04; Rh -0.04 2.94 -0.04; Rh -3.01 0.00 -0.05; Rh -0.05 0.00 -3.02"}, "the highest saddle, in r²SCAN": {"on a hop in which": "an atom of Rh moves 3.07 Å", "that atom's nearest atoms' distances, Å": {"Al": [2.32, 2.32, 2.34, 2.34]}, "guest's nearest atoms' distances, Å": {"Al": [2.71, 2.71, 2.72, 2.72, 2.73, 2.73, 2.77, 2.77], "Rh": [2.89, 3.0, 3.0, 3.0, 3.03, 3.2]}, "guest's Bader charge, e": 0.95, "guest's Bader volume, Å³": 14.7, "guest's moment, μB": 0.41, "relaxation volume, Å³": 14.7, "atoms around the guest (x y z from it, Å)": "Al -1.60 1.53 1.55; Al -1.60 -1.53 1.56; Al 1.50 1.57 -1.64; Al 1.50 -1.58 -1.63; Al 1.54 -1.78 1.37; Al 1.54 1.78 1.38; Al -1.62 1.55 -1.63; Al -1.62 -1.55 -1.63; Rh 2.89 0.00 -0.04; Rh -0.08 3.00 -0.07; Rh -3.00 0.00 -0.05; Rh -0.08 -3.00 -0.07; Rh -0.06 0.00 -3.03; Rh 1.44 0.00 2.86"}, "path": {"about": "Energies here are r²SCAN's with the quicker settings, over form A, which is the lowest with the final ones. These hops can be repeated without end, and each round advances the guest by 2.11 Å along [1 0 -1] on average.", "forms": {"A": {"energy, eV": 0.0, "form": "The guest is on a site of Rh, 0.06 Å from its centre. Empty site: Rh (4.2 Å from the guest)."}, "B": {"energy, eV": 0.91, "form": "The guest is on a site of Rh, 0.11 Å from its centre. Empty site: Rh (3.1 Å from the guest)."}}, "hops": [{"from": "A", "to": "B", "in which": "an atom of Rh moves 3.07 Å", "top, eV": 3.77}, {"from": "B", "to": "B", "in which": "the guest moves 3.2 Å", "top, eV": 2.03}, {"from": "B", "to": "A", "in which": "an atom of Rh moves 3.07 Å", "top, eV": 3.77}]}, "notes_on_the_results": {"doubts": ["In r²SCAN the guest and a vacancy on the Rh sites still attract by 0.27 eV when 5.16 Å apart. If that comes from the cell's size, that site's solution, binding and activation energies are off by up to as much.", "A host atom's hop limits the path, and atoms can take wrong sites well under its top. Cycles with two host atoms on wrong sites weren't tried, so the barrier is an upper bound."]}, "run_times": ["r²SCAN relaxation of the perfect supercell, in our DFT code (108 atoms): 87 s on 16 vCPUs (AMD EPYC).", "r²SCAN single points at the full cutoff, on the fine mesh with a search for lower electronic states, and on the coarse mesh, in our DFT code, 8 runs (107 to 108 atoms): 43 to 78 s each on one H100.", "single points in PBEsol, RPBE, optB86b-vdW, in our DFT code, 4 runs (107 to 108 atoms): 11 to 38 s each on one H100.", "relaxations of a reference crystal or molecule in each functional, in our DFT code, 8 runs (1 to 2 atoms): 5 to 16 s each on 8 vCPUs (AMD EPYC).", "a search for forms and paths with the learned potential PET-OMat-S 1.0, which only proposes structures (107 atoms): 443 s on 8 vCPUs (AMD EPYC).", "a stretch of the search for the lowest path, which is many r²SCAN relaxations and elastic bands, in our DFT code (107 atoms): 105 s on one H100.", "a search for single sites' forms with the learned potential PET-OMat-S 1.0, which only proposes structures, 2 runs (107 to 108 atoms): 57 to 233 s each on 4 vCPUs (AMD EPYC).", "r²SCAN relaxations of one site, in our DFT code, 2 runs (107 to 108 atoms): 32 to 46 s each on 8 vCPUs (AMD EPYC, AMD EPYC 9755)."]}